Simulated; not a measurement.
{"formula": "Sm3Au3Bi4", "space_group": "I-43d", "property": "band gap under pressure", "method": {"name": "r²SCAN+rVV10, from cells of slightly less and more volume with the shape and atoms relaxed, at 0 K", "program": "our DFT code", "known_error": "In our tests of r²SCAN on nine mostly stiff crystals without moments, the gap's dE/d ln V was on average 1.0 eV from the measured one and its dE/dP 7 meV per GPa, though a soft crystal's error per GPa can be many times that; none of those tests used our PAW files with 4f in the core."}, "notes": ["With 4f held in the core, the band edges are those of the other electrons, and the real crystal may have a 4f level between them.", "The remaining notes are on the crystal's structure and ground state.", "Sm is calculated as trivalent, with its 4f electrons held in the core, so their moment and levels are left out. Its PAW file is pslibrary's, regenerated with an added f projector that was set by agreement with VASP.", "Sm's empty 4f level may really lie below the conduction band, and narrow the gap.", "Without spin–orbit coupling, the gap in r²SCAN+rVV10 of a compound of Pb, Bi or Po can be far wider than the real one, as it is in PbTe and Bi₂Te₃."], "caution": "The crystal's structure or ground state is in some doubt; see the notes after the results.", "structure": {"cell": {"a": 10.136}, "sites": [["Sm", "12a", 0.375, 0, 0.25], ["Au", "12b", 0.875, 0, 0.25], ["Bi", "16c", 0.0896, 0.0896, 0.0896]], "relaxed_in": "r²SCAN+rVV10", "starting_structure": "a calculated one from the Materials Project"}, "values": {"gap_slope_with_pressure_meV_per_GPa": 26.6, "gap_slope_with_log_volume_eV": -2.14, "least_direct_gap_slope_with_log_volume_eV": -1.6, "hydrostatic_bulk_modulus_GPa": 80.5}, "ground_state": {"method": "r²SCAN+rVV10", "program": "our DFT code", "energy_above_hull_meV_per_atom": 0, "band_gap_eV": 0.6, "magnetic_order_without_4f_moments": "none"}, "notes_on_the_results": {"notes": ["With 2% less and more volume (steps of 0.02 in ln V), and the shape and atoms relaxed, the pressure changes by +1.68 and −1.53 GPa, which is a bulk modulus of 80.5 GPa.", "The r²SCAN+rVV10 gap changes by +43 meV when squeezed and by −42 meV when stretched, so dE/d ln V is −2.14 eV and dE/dP is 26.6 meV per GPa.", "The least direct gap changes by +32 meV when squeezed and by −32 meV when stretched, so its dE/d ln V is −1.60 eV and its dE/dP is 19.8 meV per GPa.", "Spin–orbit coupling is left out. With Au or Bi it can narrow the gap or close it, and change its slope.", "The remaining notes are on the crystal's structure and ground state.", "A further run in VASP shows that spin–orbit coupling may open, close or invert a gap in the ground state."]}, "run_times": {"this_property": ["Our DFT code, r²SCAN+rVV10 relaxation in a fixed cell, 3 runs (20 atoms, 5×5×5 k-mesh): from 32 s (1 step) to 43 s (3 steps) on 16 vCPUs (AMD EPYC), summing to 1.9 min.", "Our DFT code, r²SCAN+rVV10 single point with band energies, 4 runs (20 atoms, 4×4×4 k-mesh, bands at 10 k-points): 14 to 15 s each on 16 vCPUs (AMD EPYC), summing to 57 s.", "Together these used 45 vCPU-minutes."]}}